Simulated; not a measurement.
{"formula": "Lu2NiSn6", "space_group": "Cmmm", "property": "electric field gradients and quadrupole couplings", "method": {"name": "r²SCAN", "program": "our DFT code", "known_error": "In our tests on 74 crystals, 83 quadrupole couplings of various elements lay typically 10% from the measured ones, and within 25% four times in five, though small ones can be far off."}, "notes": ["The gradients are for atoms at rest. Vzz is the tensor's principal value of largest size. A coupling is the size of eQVzz/h, for the isotope's tabulated quadrupole moment Q (Stone, IAEA, INDC(NDS)-0833, 2021). A site's number counts its element's sites in the structure's order.", "Spin–orbit coupling is left out, which can move the gradients at and beside Lu and Sn. In our tests it moved some heavy elements' by next to nothing, and Bi's in Bi₂Se₃ by over half.", "The gradient at Ni is less sure than the known error says. In our repeats of gradients over 0.3 × 10²¹ V/m² that passed our other checks, our DFT code's and VASP's sizes differed by over a quarter at 17 of 48 sites of Ni and 12 of 44 of Ir, against 4% of all others.", "The remaining notes are on the crystal's structure and ground state.", "r²SCAN puts grey tin, the reference for Sn, about 0.1 eV per atom too far below white tin, the metal (against the real difference in Mehl et al., arXiv:2010.07168). So a metal's formation energy can be about 0.1 eV too high for each Sn atom, as our fit to measured intermetallics also finds, with a wide scatter. That changes its energy above the hull only where elemental Sn is a competing phase."], "caution": "Some of these results are doubtful; see the notes after them.", "structure": {"cell": {"a": 4.3, "b": 22.441, "c": 4.353}, "sites": [["Lu", "4i", 0, 0.1772, 0], ["Ni", "2c", 0.5, 0, 0.5], ["Sn", "4i", 0, 0.4303, 0], ["Sn", "4j", 0, 0.0705, 0.5], ["Sn", "4j", 0, 0.2947, 0.5]], "relaxed_in": "r²SCAN", "starting_structure": "a measured one from the Crystallography Open Database"}, "values": {"sites": {"Lu": {"Vzz_1e21_V_per_m2": 1.64, "asymmetry": 0.06, "Vzz_axis": "along c", "isotope": "175Lu", "quadrupole_coupling_size_MHz": 139, "highest_NQR_line_MHz": 29.7}, "Ni": {"Vzz_1e21_V_per_m2": -2.11, "asymmetry": 0.02, "isotope": "61Ni", "quadrupole_coupling_size_MHz": 8.27, "highest_NQR_line_MHz": 4.13}, "Sn1": {"Vzz_1e21_V_per_m2": -5.77, "asymmetry": 0.91}, "Sn2": {"Vzz_1e21_V_per_m2": 6.63, "asymmetry": 0.8}, "Sn3": {"Vzz_1e21_V_per_m2": 15.9, "asymmetry": 0.99}}}, "ground_state": {"method": "r²SCAN", "program": "our DFT code", "energy_above_hull_meV_per_atom": 1, "magnetic_order": "none"}, "notes_on_the_results": {"notes": ["At Ni, Sn1, Sn2 and Sn3, a coarser mesh of k-points may change the gradient by up to a quarter, or by 0.04 × 10²¹ V/m² where it is small.", "Where the asymmetry is near 1, Vzz's sign and axis say little."]}, "run_times": {"this_property": ["Our DFT code, r²SCAN single point with electric field gradients, 2 runs (9 atoms): 24 s (880 k-points) and 39 s (1,980 k-points) on 16 vCPUs (AMD EPYC)."]}}